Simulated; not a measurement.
{"formula": "CdInPuBr6", "space_group": "P-31c", "property": "magnetic ground state among collinear orders", "method": {"name": "r²SCAN+rVV10", "program": "dft", "known_error": "On compounds of Ce, Yb and the actinides in our tests, it told rightly whether a magnet has a net moment or is an antiferromagnet in 29 of 41, and gave moments to 30 of 43 that have no magnetic order."}, "notes": ["The moments are spins alone, and a site's is that within a sphere whose radius is about 0.4 of its atom's shortest bond.", "The values with spin–orbit coupling rest on a further run, with no atom moved and the spins started along c. All the others leave it out. A small change in an actinide's spin doesn't show that the coupling matters little.", "A partly filled 5f shell has several states in r²SCAN, and a calculation can end in one that is up to 0.1 eV per atom above the lowest, with another gap and another ranking of the magnetic orders.", "The moments on plutonium are the spins alone, without the orbital moment, which opposes the spin and is usually as large or larger. The real moments on plutonium, and their order, may be quite different, or they may vanish. With five 5f electrons plutonium's real moment is about 1 μB at most, and with six it is zero, so a larger spin here doesn't mean a larger real moment.", "r²SCAN puts the filled 5f levels of plutonium too high and the empty ones too low, so the real gap may be much wider than r²SCAN's, as it was by 1.5 to 2 eV in our tests of three dioxides.", "With spin–orbit coupling a gap in r²SCAN+rVV10 is usually too narrow, so it needn't be nearer the real one than the gap without."], "caution": "Some of these results are doubtful; see the notes after them.", "structure": {"cell": {"a": 7.287, "c": 13.705}, "sites": [["Cd", "2c", "1/3", "2/3", 0.25], ["In", "2b", 0, 0, 0], ["Pu", "2d", "2/3", "1/3", 0.25], ["Br", "12i", 0.0106, 0.3718, 0.1314]], "relaxed_in": "r²SCAN+rVV10", "starting_structure": "a calculated one from the Alexandria database"}, "values": {"magnetic_order": "ferromagnetic", "kind_of_order_is_decided_in_this_method": false, "net_moment_μB_per_formula_unit": 5.0, "magnetisation_T": 0.18, "site_moments_μB": {"Pu": 4.81}, "with_spin_orbit": {"sizes_of_spin_moments_μB": {"Pu": 4.65}, "net_spin_moment_μB_per_formula_unit": 4.86}, "without_it_on_the_same_k_points": {"sizes_of_spin_moments_μB": {"Pu": 4.81}, "net_spin_moment_μB_per_formula_unit": 5.0}, "list_of_orders_from_another_structure_or_filling": [{"order": "parallel spins", "energy_meV_per_magnetic_atom": 0}, {"order": "spins opposed in none of the Pu–Pu pairs at 7.29 Å and all at 8.02 Å", "energy_meV_per_magnetic_atom": 0.0}, {"order": "spins opposed in none of the Pu–Pu pairs at 7.29 Å and half at 8.02 Å", "energy_meV_per_magnetic_atom": 0.1}, {"order": "spins opposed in 2/3 of the Pu–Pu pairs at 7.29 Å and none at 8.02 Å", "energy_meV_per_magnetic_atom": 0.3}]}, "ground_state": {"method": "r²SCAN+rVV10", "program": "dft", "energy_above_hull_meV_per_atom": 51}, "notes_on_the_results": {"notes": ["By their coarse meshes of k-points, the list's energies can be several meV off.", "The runs in the list of orders had another structure, spin state or filling of the orbitals than the ground state, so their energies don't measure the coupling of its spins.", "The magnetic order is undecided, since the lowest states are too close to rank with confidence. One of them has opposed spins and no net moment, and the values are for another. The spins lie 7.3 Å or more apart and hardly couple, so they would be paramagnetic at all but the lowest temperatures.", "This is the lowest state found from 15 collinear starts. The list's distances and energies, per Pu, are from rougher runs with fewer k-points, on one structure close to the final one. With the two compared states relaxed and with the full k-points, the best other state lies 0.1 meV per Pu higher. The list leaves out further states, from +0.3 up.", "Parallel spins gain 269 meV per Pu on leaving the crystal's symmetry, under which the electrons share a degenerate level's orbitals equally. That comes from filling some of those orbitals rather than others, together with the distortion, and mostly from the filling if the atoms hardly move.", "Spin–orbit coupling, which the search of orders leaves out, splits an f shell's levels by itself, so the real crystal may gain nothing by distorting.", "A distortion to a lower symmetry strains the crystal by up to 0.4% and shifts atoms by up to 0.03 Å, which is averaged out in the structure that is given."]}}